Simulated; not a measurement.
{"step": "Si• + H₂ → Si–H + H", "site": "a dangling bond on Si, backed by three O", "place": "3.5 Å into the amorphous SiO₂ from interface 1, Si(110) under SiO₂", "stack": "SiO₂ on Si(110) (model 2)", "model": "The clean cell has 230 atoms and is 10.9 × 11.5 Å in the plane. It repeats 20 Å of Si and 10 Å of amorphous SiO₂, with no vacuum. In the plane the Si has r²SCAN's lattice constant (a = 5.444 Å). The film is one small, fully bonded network of about 2.4 g/cm³, which stands in for the glass. The channel's atoms with one, two and three bonds to O number 5, 1 and 6 at interface 1, and 3, 2 and 6 at interface 2. The cell is one of 48 networks that were annealed by switching bonds under a model of springs, with four H atoms on chosen sorts of site. The learned potential PET-MAD relaxed the lowest, and r²SCAN chose among eight for a low energy, a clean gap, a small field in the channel and a usual density. The cell was aged until 47 anneals and pushes with PET-MAD proposed nothing that r²SCAN put 0.01 eV lower. r²SCAN then relaxed its atoms and its period. A real interface has many local structures, and this is only one.", "method": "Plane-wave PAW DFT in our DFT code, with waves that fade out about a cutoff of 510 eV and end at 561, the one k-point (¼, ¼, ¼) and 0.01 eV of Gaussian smearing. A model of springs sketched routes for this step, with its possible partners and the sides from which they meet. A learned potential followed those, and proposed 2 routes. The meta-GGA r²SCAN took a single point at each one's top, and relaxed the ends of each, with all atoms free in a fixed lattice. It ran a climbing-image nudged elastic band of five inner images on 2 of them, and the one with about the lowest top is given, with a preference for the named bonds and for low ends. The screened hybrid HSE06 then relaxed that route's ends and band again. The values in the double range-separated hybrid HISS and the long-range corrected hybrid LC-ωPBE are single points on HSE06's structures. The values in r²SCAN+rVV10 and the GGA RPBE are single points on r²SCAN's structures. The periodic images of each stage's fitted dipole are removed by this study's own model of layered dielectrics. Every functional's start, top and end were solved with a search for lower electronic states. This is one step at one site of one model, and another mechanism can be lower. The energies have no vibrations, tunnelling or temperature.", "known_errors": "Against 10 measured activation energies of H₂'s reaction with dangling bonds and of the H's loss, with zero-point terms, HSE06 was 0.35 eV off on average (16% of their size). That missed our marks, but beat predicting no change between like cases. The others' mean misses were: HISS 0.36 eV (17%), r²SCAN 0.39 eV (18%). At the Si and Ge of a channel, its barriers counted from H₂ in the gas were on average 0.33 eV too low (21%), and its energies to free an H atom 0.48 eV too high (18%). Some of the measured barriers count from H₂ dissolved in the oxide, which could move that first error by 0.1 eV (6%) either way. Those are all in Si, SiGe, SiC or SiO₂, and no other material's, passivant's or step's energy was checked. In 162 cases drawn at random, a wider search from another seed found a top over 0.1 eV lower in r²SCAN for 11, by up to 1.05 eV (65% of its barrier). In 124 cases, VASP's r²SCAN barrier on the same structures differed by 0.01 eV on average (0.9%). A site alone was relaxed once from the clean stack's structure, with no search for lower forms. ", "conventions": "The reaction energy is the end's less the start's. Each is this route's own local minimum, with the reactants or the products side by side, and their lowest form can lie well under it. Atoms keep their numbers in the clean stack, but for added ones and the site's own H, which follow those, and z runs across the layers. Each near atom is given in one periodic image, so a bond may cross the cell's edge. An IAO charge is an atom's charge in our DFT code's intrinsic atomic orbitals.", "bonds_in_HSE06": {"broken": ["H231–H232"], "formed": ["Si123–H231"]}, "barrier_eV": {"HSE06": 0.62, "HISS": 0.63, "LC-ωPBE": 0.7, "r²SCAN": 0.63, "r²SCAN+rVV10": 0.64, "RPBE": 0.75}, "reverse_barrier_eV": {"HSE06": 0.25, "HISS": 0.33, "LC-ωPBE": 0.36, "r²SCAN": 0.19, "r²SCAN+rVV10": 0.21, "RPBE": 0.18}, "reaction_energy_eV": {"HSE06": 0.37, "HISS": 0.3, "LC-ωPBE": 0.34, "r²SCAN": 0.44, "r²SCAN+rVV10": 0.43, "RPBE": 0.58}, "eV over the neutral dangling bond alone and H₂ in the gas": {"start": {"HSE06": 0.13, "HISS": 0.1, "LC-ωPBE": 0.12, "r²SCAN": 0.06, "r²SCAN+rVV10": -0.04, "RPBE": 0.34}, "top": {"HSE06": 0.76, "HISS": 0.73, "LC-ωPBE": 0.82, "r²SCAN": 0.7, "r²SCAN+rVV10": 0.6, "RPBE": 1.09}, "end": {"HSE06": 0.5, "HISS": 0.39, "LC-ωPBE": 0.46, "r²SCAN": 0.5, "r²SCAN+rVV10": 0.4, "RPBE": 0.92}}, "eV over the neutral passivated site alone and a free H atom": {"start": {"HSE06": -0.29, "HISS": -0.23, "LC-ωPBE": -0.27, "r²SCAN": -0.5, "r²SCAN+rVV10": -0.57, "RPBE": -0.37}, "top": {"HSE06": 0.34, "HISS": 0.4, "LC-ωPBE": 0.43, "r²SCAN": 0.14, "r²SCAN+rVV10": 0.07, "RPBE": 0.38}, "end": {"HSE06": 0.08, "HISS": 0.07, "LC-ωPBE": 0.07, "r²SCAN": -0.06, "r²SCAN+rVV10": -0.14, "RPBE": 0.2}}, "reaction_energy_between_the_separated_parts_eV": {"HSE06": 0.42, "HISS": 0.33, "LC-ωPBE": 0.39, "r²SCAN": 0.56, "r²SCAN+rVV10": 0.54, "RPBE": 0.71}, "agreement_of_the_functionals": {"spread_of_the_barrier": "0.13 eV, or 21% of HSE06's barrier", "all_give_the_reaction_energy_one_sign": true}, "paths": {"HSE06": {"distance_along_it_angstrom": [0.0, 0.95, 1.88, 2.89, 3.97, 5.1, 6.03], "uncorrected_energy_eV": [0.0, 0.01, 0.03, 0.15, 0.62, 0.39, 0.37], "lengths_angstrom": {"Si123–H231": [4.52, 3.72, 3.06, 2.43, 1.56, 1.45, 1.45], "H231–H232": [0.74, 0.74, 0.74, 0.75, 1.14, 2.49, 3.29]}}, "r²SCAN": {"distance_along_it_angstrom": [0.0, 0.93, 1.91, 2.98, 4.0, 4.95, 6.12], "uncorrected_energy_eV": [0.0, 0.02, 0.04, 0.18, 0.63, 0.46, 0.44], "lengths_angstrom": {"Si123–H231": [4.55, 3.75, 3.05, 2.39, 1.56, 1.45, 1.45], "H231–H232": [0.74, 0.74, 0.74, 0.75, 1.14, 2.3, 3.36]}}}, "hydrogen's_vibrations_in_r²SCAN": {"moving_atoms_with_all_others_held": ["H231", "H232"], "harmonic_modes_per_cm": {"start": [136, 186, 212, 295, 454, 4436], "top": ["1063i", 387, 493, 779, 937, 1577], "end": [147, 183, 387, 842, 853, 2372], "H₂ in the gas": [4437]}, "zero_point_energy_to_add_eV": {"barrier": {"H": -0.096, "D": -0.068}, "top_over_H₂_in_the_gas": {"H": -0.02, "D": -0.01}, "reverse_barrier": {"H": -0.038, "D": -0.027}, "reaction_energy": {"H": -0.058, "D": -0.041}}}, "rates": {"about": "Estimates as (kT/h) exp(−barrier/kT), with any zero-point term above, and with no entropy or tunnelling. They are for atoms that already lie as at that end, so the supply of a reactant isn't in them. A barrier under 0.15 eV has none, nor has a path with no top between its ends, or an end that is held or that lies over a dip. The isotope ratio is from the harmonic partition functions of the modes above. An error of 0.1 eV is a factor of 18 at 125 °C, and of 6 at 400 °C.", "forward at 125 °C": {"log10_per_second": {"HSE06": 6.3, "HISS": 6.2, "LC-ωPBE": 5.3, "r²SCAN": 6.2, "r²SCAN+rVV10": 6.0, "RPBE": 4.6}, "spread_in_decades": 1.7, "rate_over_that_with_D_for_every_moving_H": 4.4}, "forward at 400 °C": {"log10_per_second": {"HSE06": 9.2, "HISS": 9.1, "LC-ωPBE": 8.6, "r²SCAN": 9.1, "r²SCAN+rVV10": 9.1, "RPBE": 8.3}, "spread_in_decades": 0.9, "rate_over_that_with_D_for_every_moving_H": 2.8}, "reverse at 125 °C": {"log10_per_second": {"HSE06": 10.2, "HISS": 9.2, "LC-ωPBE": 8.8, "r²SCAN": 11.0, "r²SCAN+rVV10": 10.7}, "spread_in_decades": 2.2, "rate_over_that_with_D_for_every_moving_H": 2.0}, "reverse at 400 °C": {"log10_per_second": {"HSE06": 11.6, "HISS": 11.0, "LC-ωPBE": 10.7, "r²SCAN": 12.0, "r²SCAN+rVV10": 11.9}, "spread_in_decades": 1.3, "rate_over_that_with_D_for_every_moving_H": 1.7}}, "electrons_in_HSE06": {"gap of Si, eV": 1.13, "start": {"iao_charges": {"H231": -0.01, "H232": 0.01, "Si123": 1.39}, "hirshfeld_spins": {"Si123": 0.65}, "localised orbitals over the valence edge of Si": [{"eV": -0.58, "spin": "up", "filling": 1.0, "largest_shares": {"Si123": 0.57, "O180": 0.1, "O199": 0.09}}]}, "top": {"iao_charges": {"H231": -0.13, "H232": -0.03, "Si123": 1.55}, "hirshfeld_spins": {"H232": 0.5, "Si123": 0.2, "H231": 0.09}, "localised orbitals over the valence edge of Si": [{"eV": -0.37, "spin": "up", "filling": 1.0, "largest_shares": {"H232": 0.46, "H231": 0.19, "Si123": 0.13}}]}, "end": {"iao_charges": {"H231": -0.17, "H232": 0.01, "Si123": 1.56}, "hirshfeld_spins": {"H232": 0.82}}}, "ends_in_HSE06": {"start": [{"atom": "H231", "bonds_angstrom": {"H232": 0.742}}, {"atom": "H232", "bonds_angstrom": {"H231": 0.742}}, {"atom": "Si123", "bonds_angstrom": {"O189": 1.63, "O199": 1.635, "O180": 1.653}, "bond_angles_degrees": [108.4, 108.9, 110.6]}], "end": [{"atom": "H231", "bonds_angstrom": {"Si123": 1.453}}, {"atom": "H232", "bonds_angstrom": {}}, {"atom": "Si123", "bonds_angstrom": {"H231": 1.453, "O189": 1.624, "O199": 1.625, "O180": 1.644}, "bond_angles_degrees": [108.0, 108.2, 109.6, 109.7, 110.4, 110.9]}]}, "near_atoms_in_HSE06_angstrom": {"start": {"H232": [1.7, 0.7, -0.5], "H231": [1.62, 1.25, -0.01], "O160": [0.29, -0.74, 2.38], "Si123": [-1.78, -1.56, -0.96], "O159": [-0.21, 1.58, -2.04], "O218": [-1.94, 1.76, -0.03], "O199": [-0.41, -2.4, -1.22], "O222": [1.75, -1.17, -2.2], "O184": [0.64, 1.73, 2.5], "Si117": [-1.28, 2.53, -1.29], "Si128": [1.18, -2.49, -1.47], "Si133": [1.36, 0.34, 2.92], "O174": [2.79, 0.15, 2.19], "O180": [-2.69, -2.37, 0.16], "O189": [-2.59, -1.42, -2.37], "O211": [-2.98, -0.78, 2.25], "Si143": [-2.81, -2.3, 1.78], "O228": [1.58, 0.8, -3.85], "O182": [4.35, -0.22, 0.14], "O204": [4.11, 2.32, 0.6], "Si109": [4.76, 1.24, -0.42], "O166": [2.45, 4.29, 0.47], "O170": [4.4, 1.46, -1.99], "Si146": [-3.56, -0.94, -3.58], "Si137": [3.49, 3.54, 1.45]}, "top, those over 0.1 Å from the start": {"H232": [0.0, 0.0, 0.0], "H231": [-1.02, -0.39, -0.34], "O199": [-0.42, -2.54, -1.31]}, "end, those over 0.1 Å from the start": {"H232": [1.61, 0.98, -0.25], "H231": [-1.4, -0.34, -0.4]}}, "other_routes_in_r²SCAN": ["Its top lies 0.16 eV over the given one's."], "run_times": ["r²SCAN relaxation in our DFT code (230 atoms): 39 s on 16 vCPUs (AMD EPYC).", "r²SCAN single point with a search for lower states in our DFT code, 5 runs (229 to 231 atoms): 93 to 189 s each on 16 vCPUs (AMD EPYC, Intel Xeon).", "sketches of the reaction's routes from a model of springs: 3 s on 2 vCPUs (AMD EPYC).", "searches for saddles and their ends with a learned potential, and not DFT (231 atoms): 24 s on one shared H100.", "r²SCAN single point in our DFT code, 2 runs (231 atoms): 77 s each on 16 vCPUs (Intel Xeon).", "r²SCAN relaxation of a reaction's end in our DFT code, 5 runs (229 to 231 atoms): 112 to 247 s each on 16 vCPUs (AMD EPYC, Intel Xeon).", "r²SCAN elastic band in our DFT code, 2 runs (231 atoms): 1,405 to 2,126 s each on 16 vCPUs (AMD EPYC).", "HSE06 relaxation in our DFT code (230 atoms): 251 s on 16 vCPUs (AMD EPYC).", "HSE06 single point with a search for lower states in our DFT code (230 atoms): 35 s on one H200.", "HSE06 relaxation of a reaction's end in our DFT code (231 atoms): 21 s on one H200.", "HSE06 relaxation of a reaction's end in our DFT code, 2 runs (229 to 231 atoms): 553 to 1,353 s each on 16 vCPUs (AMD EPYC, Intel Xeon).", "HSE06 elastic band in our DFT code (231 atoms): 3,966 s on 32 vCPUs (AMD EPYC).", "HSE06 single point with a search for lower states in our DFT code, 3 runs (231 atoms): 797 to 1,744 s each on 16 vCPUs (AMD EPYC, Intel Xeon).", "HSE06 single point with a search for lower states in our DFT code (229 atoms): 28 s on one H100.", "HISS single point with a search for lower states in our DFT code, 3 runs (231 atoms): 801 to 2,748 s each on 16 vCPUs (AMD EPYC, Intel Xeon 6975P-C).", "HISS single point with a search for lower states in our DFT code (230 atoms): 55 s on one H200.", "HISS single point with a search for lower states in our DFT code (229 atoms): 43 s on one H100.", "RPBE single point with a search for lower states in our DFT code, 5 runs (229 to 231 atoms): 84 to 200 s each on 16 vCPUs (AMD EPYC, Intel Xeon).", "r²SCAN+rVV10 single point with a search for lower states in our DFT code, 5 runs (229 to 231 atoms): 105 to 288 s each on 16 vCPUs (AMD EPYC, Intel Xeon).", "LC-ωPBE single point with a search for lower states in our DFT code (231 atoms): 2,259 s on 16 vCPUs (AMD EPYC).", "LC-ωPBE single point with a search for lower states in our DFT code, 4 runs (229 to 231 atoms): 61 to 62 s each on one H100.", "r²SCAN displacements of hydrogen in our DFT code, 3 runs (231 atoms): 461 to 595 s each on 16 vCPUs (AMD EPYC, Intel Xeon)."]}